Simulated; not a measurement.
{"formula": "LiGeBr3", "space_group": "R3c", "property": "Bader charges", "method": {"name": "r²SCAN+rVV10, with Bader's analysis of the density", "program": "our DFT code", "known_error": "In our tests on over 100 crystals, our DFT code's and VASP's mean charges of an element differed by 0.01 e in the median, and by about 0.3 e at most, in perchlorates, where our DFT code's match a calculation with all the electrons."}, "notes": ["A Bader charge is not an oxidation state: in a salt it's usually smaller, and in an alloy it also counts how the atoms share the space.", "Our own script averages the atoms' charges, and gives any maximum of the density on a bond between two like atoms of a non-metal or metalloid to those atoms.", "The remaining notes are on the crystal's structure and ground state.", "The gap of a halide in r²SCAN+rVV10 is typically 25 to 35% too narrow, by our tests."], "caution": "The crystal's structure or ground state is in some doubt; see the notes after the results.", "values": {"mean_charges_e": {"Li": 0.91, "Ge": 1.0, "Br": -0.64}, "mean_basin_volumes_Å3": {"Li": 3.9, "Ge": 19.9, "Br": 37.5}}, "structure": {"cell": {"a": 6.995, "c": 19.522}, "sites": [["Li", "6a", 0, 0, 0], ["Ge", "6a", 0, 0, 0.1722], ["Br", "18b", 0.0131, 0.3882, 0.2633]], "relaxed_in": "r²SCAN+rVV10", "starting_structure": "a calculated one, made by putting other elements into a structure from the Materials Project or the Crystallography Open Database and relaxing it with the learned potential PET-OMat"}, "ground_state": {"method": "r²SCAN+rVV10", "program": "our DFT code", "energy_above_hull_meV_per_atom": 17, "magnetic_order": "none"}, "notes_on_the_results": {"notes": ["The remaining notes are on the crystal's structure and ground state.", "Another structure of this formula, one built by analogy with a form of RbGeBr₃, in space group Pna2_1, lies 8 meV per atom below the crystal."]}, "run_times": {"this_property": ["Our DFT code, r²SCAN+rVV10 single point with Bader charges (10 atoms, 162 k-points): 45 s on 4 vCPUs (Intel Xeon)."]}}